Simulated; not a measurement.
{"material": "amorphous Nb₀.₉B₀.₁O₁.₇₅N₀.₄₄ on GaN", "family": "amorphous insulators on GaN and silicon carbide", "design": {"channel": "GaN", "host": "Nb", "guest": "B", "share": 0.1, "nitrogen": 0.2}, "what": "one periodic stack of amorphous Nb₀.₉B₀.₁O₁.₇₅N₀.₄₄ and GaN(0001), with two interfaces", "formula": "Ga120Nb31B3H18N136O67", "method": "Quenched from the melt with the learned potential PET-MAD, and partly relaxed in r²SCAN with the channel's inner planes held. The barriers use this stack's line-up, HSE06 edges for the channel, and dielectric-dependent PBE0 edges for the vibrating glass. The channel is two mirrored halves, whose backs are capped with hydrogen and face each other across a gap.", "check_against_measurements": {"summary": "Barriers for holes were compared with 18 photoemission values from three groups, mostly of simple oxides on GaN. A change of insulator within one group's values was 0.63 eV off, against 1.03 eV for predicting no change, but among the metal oxides alone it was hardly better than predicting no change. Barriers for electrons failed the same check (1.6 eV off, no better than no change), and oxynitrides, the interface's own dipole and the other properties are unchecked.", "properties": {"barrier for holes": {"bar": "missed, with an error in a change of 0.63 eV, where 0.5 was allowed and predicting no change gives 1.03", "least_change_taken_as_resolved": "0.65 eV"}}, "failed": {"barrier for electrons": "an error in a change of 1.63 eV, against a bar of 0.50 and 1.60 for predicting no change"}}, "known_limit": "Against 12 measured cases on GaN and SiC, ten of this method's conduction edges were within about 0.8 eV, as often high as low. MgO's was about 3 eV too low, and that of an oxide of Al and Ti 1.5 eV too high. So a change in the barrier for electrons between insulators was no better than predicting none.", "caveats": ["By our own rule, a cell is partly crystallised if its cations' strongest Bragg peak is over half a perfect crystal's. Glassy ones have 0.15 to 0.4 of it, and some lie between.", "The hybrid's gaps of these glasses can miss those of real films by about 2 eV either way. Silica's is 9.9 eV against a measured 8.9 (Afanas'ev and Stesmans, 2000), and MgO's barriers on GaN are 2.3 eV for holes and 0.1 for electrons, against a measured 1.2 and 2.8 (Supardan and colleagues, 2019)."], "quench_ps": 13.8, "partly_crystallised": false, "strongest_bragg_peak_of_the_cations": 0.195, "barriers_ev": {"electrons": 0.366, "holes": 0.468}, "r2scan_gap_at_one_k_point_ev": 0.054, "largest_force_left_ev_angstrom": 0.163, "structure_from_learned_potential": {"lattice_angstrom": [[9.567, 5.524, 0.0], [-9.567, 5.524, 0.0], [0.0, 0.0, 47.622]], "sites_fractional": [["Ga", 0.0008, 0.5038, 0.592], ["Ga", 0.1709, 0.8428, 0.5868], ["Ga", 0.0025, 0.0052, 0.5892], ["Ga", 0.1729, 0.3408, 0.5912], ["Ga", 0.3386, 0.6859, 0.5927], ["Ga", 0.3366, 0.1708, 0.5887], ["Ga", 0.5012, 0.5069, 0.5818], ["Ga", 0.67, 0.8397, 0.5888], ["Ga", 0.5016, 0.9997, 0.5888], ["Ga", 0.666, 0.3365, 0.5866], ["Ga", 0.8382, 0.6704, 0.5883], ["Ga", 0.8379, 0.1721, 0.5855], ["N", 0.1672, 0.6708, 0.5775], ["N", 0.3398, 0.0071, 0.5749], ["N", 0.1704, 0.1734, 0.5771], ["N", 0.3356, 0.5133, 0.578], ["N", 0.504, 0.8366, 0.5751], ["N", 0.5007, 0.3394, 0.5746], ["N", 0.6715, 0.6722, 0.5763], ["N", 0.8364, 0.0029, 0.5755], ["N", 0.6655, 0.1683, 0.5753], ["N", 0.8351, 0.502, 0.5765], ["N", 0.0013, 0.8381, 0.575], ["N", 0.0088, 0.3426, 0.5766], ["Ga", 0.1667, 0.6665, 0.5353], ["Ga", 0.3346, 0.0009, 0.534], ["Ga", 0.1669, 0.1675, 0.535], ["Ga", 0.3312, 0.5019, 0.5345], ["Ga", 0.4999, 0.8332, 0.5343], ["Ga", 0.4998, 0.3324, 0.5331], ["Ga", 0.6692, 0.6692, 0.5337], ["Ga", 0.8339, 0.9998, 0.5341], ["Ga", 0.6655, 0.1657, 0.5339], ["Ga", 0.8347, 0.5005, 0.5346], ["Ga", 0.0005, 0.8344, 0.534], ["Ga", 0.0021, 0.3358, 0.5348], ["N", 0.0, 0.5, 0.5212], ["N", 0.1667, 0.8333, 0.5212], ["N", 0.0, 0.0, 0.5212], ["N", 0.1667, 0.3333, 0.5212], ["N", 0.3333, 0.6667, 0.5212], ["N", 0.3333, 0.1667, 0.5212], ["N", 0.5, 0.5, 0.5212], ["N", 0.6667, 0.8333, 0.5212], ["N", 0.5, 0.0, 0.5212], ["N", 0.6667, 0.3333, 0.5212], ["N", 0.8333, 0.6667, 0.5212], ["N", 0.8333, 0.1667, 0.5212], ["Ga", 0.0, 0.5, 0.4801], ["Ga", 0.1667, 0.8333, 0.4801], ["Ga", 0.0, 0.0, 0.4801], ["Ga", 0.1667, 0.3333, 0.4801], ["Ga", 0.3333, 0.6667, 0.4801], ["Ga", 0.3333, 0.1667, 0.4801], ["Ga", 0.5, 0.5, 0.4801], ["Ga", 0.6667, 0.8333, 0.4801], ["Ga", 0.5, 0.0, 0.4801], ["Ga", 0.6667, 0.3333, 0.4801], ["Ga", 0.8333, 0.6667, 0.4801], ["Ga", 0.8333, 0.1667, 0.4801], ["N", 0.1667, 0.6667, 0.4667], ["N", 0.3333, 1.0, 0.4667], ["N", 0.1667, 0.1667, 0.4667], ["N", 0.3333, 0.5, 0.4667], ["N", 0.5, 0.8333, 0.4667], ["N", 0.5, 0.3333, 0.4667], ["N", 0.6667, 0.6667, 0.4667], ["N", 0.8333, 1.0, 0.4667], ["N", 0.6667, 0.1667, 0.4667], ["N", 0.8333, 0.5, 0.4667], ["N", 0.0, 0.8333, 0.4667], ["N", 1.0, 0.3333, 0.4667], ["Ga", 0.1667, 0.6667, 0.4256], ["Ga", 0.3333, 1.0, 0.4256], ["Ga", 0.1667, 0.1667, 0.4256], ["Ga", 0.3333, 0.5, 0.4256], ["Ga", 0.5, 0.8333, 0.4256], ["Ga", 0.5, 0.3333, 0.4256], ["Ga", 0.6667, 0.6667, 0.4256], ["Ga", 0.8333, 1.0, 0.4256], ["Ga", 0.6667, 0.1667, 0.4256], ["Ga", 0.8333, 0.5, 0.4256], ["Ga", 0.0, 0.8333, 0.4256], ["Ga", 1.0, 0.3333, 0.4256], ["N", 0.0, 0.5, 0.4121], ["N", 0.1667, 0.8333, 0.4121], ["N", 0.0, 0.0, 0.4121], ["N", 0.1667, 0.3333, 0.4121], ["N", 0.3333, 0.6667, 0.4121], ["N", 0.3333, 0.1667, 0.4121], ["N", 0.5, 0.5, 0.4121], ["N", 0.6667, 0.8333, 0.4121], ["N", 0.5, 0.0, 0.4121], ["N", 0.6667, 0.3333, 0.4121], ["N", 0.8333, 0.6667, 0.4121], ["N", 0.8333, 0.1667, 0.4121], ["Ga", 0.0, 0.5, 0.371], ["Ga", 0.1667, 0.8333, 0.371], ["Ga", 0.0, 0.0, 0.371], ["Ga", 0.1667, 0.3333, 0.371], ["Ga", 0.3333, 0.6667, 0.371], ["Ga", 0.3333, 0.1667, 0.371], ["Ga", 0.5, 0.5, 0.371], ["Ga", 0.6667, 0.8333, 0.371], ["Ga", 0.5, 0.0, 0.371], ["Ga", 0.6667, 0.3333, 0.371], ["Ga", 0.8333, 0.6667, 0.371], ["Ga", 0.8333, 0.1667, 0.371], ["N", 0.1667, 0.6667, 0.3576], ["N", 0.3333, 1.0, 0.3576], ["N", 0.1667, 0.1667, 0.3576], ["N", 0.3333, 0.5, 0.3576], ["N", 0.5, 0.8333, 0.3576], ["N", 0.5, 0.3333, 0.3576], ["N", 0.6667, 0.6667, 0.3576], ["N", 0.8333, 1.0, 0.3576], ["N", 0.6667, 0.1667, 0.3576], ["N", 0.8333, 0.5, 0.3576], ["N", 0.0, 0.8333, 0.3576], ["N", 1.0, 0.3333, 0.3576], ["H", 0.3333, 1.0, 0.3362], ["H", 0.1667, 0.1667, 0.3362], ["H", 0.3333, 0.5, 0.3362], ["H", 0.5, 0.8333, 0.3362], ["H", 0.6667, 0.6667, 0.3362], ["H", 0.6667, 0.1667, 0.3362], ["H", 0.8333, 0.5, 0.3362], ["H", 0.0, 0.8333, 0.3362], ["H", 1.0, 0.3333, 0.3362], ["Ga", 0.9919, 0.5028, 0.999], ["Ga", 0.1606, 0.8307, 0.0032], ["Ga", 0.9935, 0.0018, 0.0019], ["Ga", 0.1637, 0.3368, 0.9998], ["Ga", 0.3307, 0.6689, 0.0007], ["Ga", 0.3225, 0.1606, 0.9987], ["Ga", 0.4962, 0.5021, 0.0014], ["Ga", 0.6622, 0.8363, 1.0], ["Ga", 0.494, 0.0037, 0.0017], ["Ga", 0.6613, 0.3349, 0.0009], ["Ga", 0.8271, 0.6694, 0.9998], ["Ga", 0.8244, 0.1673, 0.9995], ["N", 0.1618, 0.6614, 0.0142], ["N", 0.3258, 0.9996, 0.0145], ["N", 0.1615, 0.1691, 0.0131], ["N", 0.3293, 0.5015, 0.014], ["N", 0.4966, 0.8372, 0.0135], ["N", 0.4904, 0.3302, 0.0122], ["N", 0.6627, 0.6698, 0.0141], ["N", 0.826, 0.0032, 0.0139], ["N", 0.6621, 0.1699, 0.0146], ["N", 0.8277, 0.5031, 0.0137], ["N", 0.9938, 0.8339, 0.0141], ["N", 0.9937, 0.335, 0.0117], ["Ga", 0.1661, 0.665, 0.0549], ["Ga", 0.3328, 0.0005, 0.055], ["Ga", 0.1666, 0.1673, 0.0543], ["Ga", 0.3327, 0.5002, 0.0547], ["Ga", 0.5, 0.8339, 0.0546], ["Ga", 0.4985, 0.3324, 0.0541], ["Ga", 0.6668, 0.6674, 0.0547], ["Ga", 0.8318, 0.0005, 0.0546], ["Ga", 0.6668, 0.1673, 0.0549], ["Ga", 0.8331, 0.5007, 0.0545], ["Ga", 0.9986, 0.833, 0.0549], ["Ga", 0.999, 0.3336, 0.0537], ["N", 0.0, 0.5, 0.068], ["N", 0.1667, 0.8333, 0.068], ["N", 0.0, 0.0, 0.068], ["N", 0.1667, 0.3333, 0.068], ["N", 0.3333, 0.6667, 0.068], ["N", 0.3333, 0.1667, 0.068], ["N", 0.5, 0.5, 0.068], ["N", 0.6667, 0.8333, 0.068], ["N", 0.5, 0.0, 0.068], ["N", 0.6667, 0.3333, 0.068], ["N", 0.8333, 0.6667, 0.068], ["N", 0.8333, 0.1667, 0.068], ["Ga", 0.0, 0.5, 0.1091], ["Ga", 0.1667, 0.8333, 0.1091], ["Ga", 0.0, 0.0, 0.1091], ["Ga", 0.1667, 0.3333, 0.1091], ["Ga", 0.3333, 0.6667, 0.1091], ["Ga", 0.3333, 0.1667, 0.1091], ["Ga", 0.5, 0.5, 0.1091], ["Ga", 0.6667, 0.8333, 0.1091], ["Ga", 0.5, 0.0, 0.1091], ["Ga", 0.6667, 0.3333, 0.1091], ["Ga", 0.8333, 0.6667, 0.1091], ["Ga", 0.8333, 0.1667, 0.1091], ["N", 0.1667, 0.6667, 0.1225], ["N", 0.3333, 1.0, 0.1225], ["N", 0.1667, 0.1667, 0.1225], ["N", 0.3333, 0.5, 0.1225], ["N", 0.5, 0.8333, 0.1225], ["N", 0.5, 0.3333, 0.1225], ["N", 0.6667, 0.6667, 0.1225], ["N", 0.8333, 1.0, 0.1225], ["N", 0.6667, 0.1667, 0.1225], ["N", 0.8333, 0.5, 0.1225], ["N", 0.0, 0.8333, 0.1225], ["N", 1.0, 0.3333, 0.1225], ["Ga", 0.1667, 0.6667, 0.1636], ["Ga", 0.3333, 1.0, 0.1636], ["Ga", 0.1667, 0.1667, 0.1636], ["Ga", 0.3333, 0.5, 0.1636], ["Ga", 0.5, 0.8333, 0.1636], ["Ga", 0.5, 0.3333, 0.1636], ["Ga", 0.6667, 0.6667, 0.1636], ["Ga", 0.8333, 1.0, 0.1636], ["Ga", 0.6667, 0.1667, 0.1636], ["Ga", 0.8333, 0.5, 0.1636], ["Ga", 0.0, 0.8333, 0.1636], ["Ga", 1.0, 0.3333, 0.1636], ["N", 0.0, 0.5, 0.1771], ["N", 0.1667, 0.8333, 0.1771], ["N", 0.0, 0.0, 0.1771], ["N", 0.1667, 0.3333, 0.1771], ["N", 0.3333, 0.6667, 0.1771], ["N", 0.3333, 0.1667, 0.1771], ["N", 0.5, 0.5, 0.1771], ["N", 0.6667, 0.8333, 0.1771], ["N", 0.5, 0.0, 0.1771], ["N", 0.6667, 0.3333, 0.1771], ["N", 0.8333, 0.6667, 0.1771], ["N", 0.8333, 0.1667, 0.1771], ["Ga", 0.0, 0.5, 0.2182], ["Ga", 0.1667, 0.8333, 0.2182], ["Ga", 0.0, 0.0, 0.2182], ["Ga", 0.1667, 0.3333, 0.2182], ["Ga", 0.3333, 0.6667, 0.2182], ["Ga", 0.3333, 0.1667, 0.2182], ["Ga", 0.5, 0.5, 0.2182], ["Ga", 0.6667, 0.8333, 0.2182], ["Ga", 0.5, 0.0, 0.2182], ["Ga", 0.6667, 0.3333, 0.2182], ["Ga", 0.8333, 0.6667, 0.2182], ["Ga", 0.8333, 0.1667, 0.2182], ["N", 0.1667, 0.6667, 0.2316], ["N", 0.3333, 1.0, 0.2316], ["N", 0.1667, 0.1667, 0.2316], ["N", 0.3333, 0.5, 0.2316], ["N", 0.5, 0.8333, 0.2316], ["N", 0.5, 0.3333, 0.2316], ["N", 0.6667, 0.6667, 0.2316], ["N", 0.8333, 1.0, 0.2316], ["N", 0.6667, 0.1667, 0.2316], ["N", 0.8333, 0.5, 0.2316], ["N", 0.0, 0.8333, 0.2316], ["N", 1.0, 0.3333, 0.2316], ["H", 0.3333, 1.0, 0.253], ["H", 0.1667, 0.1667, 0.253], ["H", 0.3333, 0.5, 0.253], ["H", 0.5, 0.8333, 0.253], ["H", 0.6667, 0.6667, 0.253], ["H", 0.6667, 0.1667, 0.253], ["H", 0.8333, 0.5, 0.253], ["H", 0.0, 0.8333, 0.253], ["H", 1.0, 0.3333, 0.253], ["Nb", 0.9967, 0.8388, 0.6462], ["O", 0.2196, 0.8915, 0.9177], ["O", 0.1545, 0.5412, 0.9228], ["O", 0.216, 0.8397, 0.7277], ["Nb", 0.2804, 0.6238, 0.8833], ["O", 0.0864, 0.6802, 0.7832], ["O", 0.5711, 0.8292, 0.8058], ["Nb", 0.4602, 0.6501, 0.8216], ["Nb", 0.042, 0.7586, 0.7084], ["O", 0.5748, 0.1812, 0.86], ["O", 0.2728, 0.1159, 0.961], ["O", 0.419, 0.368, 0.683], ["O", 0.182, 0.8966, 0.6247], ["O", 0.3767, 0.1892, 0.6269], ["O", 0.1449, 0.79, 0.9663], ["O", 0.7525, 0.3252, 0.9134], ["Nb", 0.7908, 0.8484, 0.7148], ["O", 0.281, 0.2541, 0.7428], ["O", 0.1521, 0.4198, 0.8771], ["O", 0.1777, 0.3587, 0.9613], ["O", 0.042, 0.1608, 0.8526], ["O", 0.4138, 0.8862, 0.6858], ["O", 0.1654, 0.4946, 0.6801], ["N", 0.4623, 0.9321, 0.6291], ["O", 0.6447, 0.7887, 0.6891], ["O", 0.0657, 0.4272, 0.7569], ["Nb", 0.7893, 0.1478, 0.7032], ["O", 0.639, 0.115, 0.7228], ["Nb", 0.2999, 0.2257, 0.7823], ["O", 0.3397, 0.6828, 0.847], ["N", 0.8585, 0.7363, 0.868], ["O", 0.3447, 0.4532, 0.8401], ["O", 0.6724, 0.3464, 0.9618], ["Nb", 0.7277, 0.2087, 0.6495], ["Nb", 0.4896, 0.9388, 0.795], ["O", 0.9333, 0.8097, 0.7972], ["Nb", 0.4151, 0.9741, 0.7236], ["O", 0.4533, 0.1849, 0.9159], ["Nb", 0.298, 0.2092, 0.703], ["N", 0.9621, 0.6491, 0.914], ["O", 0.9496, 0.9782, 0.9644], ["B", 0.6053, 0.1034, 0.8423], ["N", 0.3715, 0.7829, 0.6314], ["B", 0.5457, 0.4443, 0.8228], ["N", 0.9095, 0.7813, 0.7346], ["O", 0.4952, 0.0484, 0.9644], ["O", 0.3266, 0.596, 0.7915], ["B", 0.5002, 0.2185, 0.6374], ["O", 0.5975, 0.4507, 0.8504], ["O", 0.6863, 0.7787, 0.7486], ["Nb", 0.1508, 0.3408, 0.8376], ["Nb", 0.0274, 0.5358, 0.6705], ["Nb", 0.016, 0.0628, 0.8887], ["N", 0.4668, 0.9259, 0.757], ["Nb", 0.6397, 0.1598, 0.9402], ["O", 0.9985, 0.9884, 0.6283], ["Nb", 0.192, 0.3829, 0.9228], ["O", 0.6316, 0.0057, 0.8543], ["O", 0.9285, 0.8402, 0.683], ["N", 0.8259, 0.0107, 0.8992], ["O", 0.6566, 0.8255, 0.9603], ["O", 0.583, 0.5781, 0.8126], ["Nb", 0.6777, 0.6368, 0.8748], ["N", 0.8495, 0.3168, 0.6788], ["Nb", 0.6407, 0.9136, 0.8873], ["Nb", 0.6892, 0.3578, 0.8769], ["O", 0.4079, 0.1348, 0.7263], ["O", 0.6641, 0.7382, 0.9112], ["Nb", 0.7985, 0.7089, 0.7681], ["O", 0.3598, 0.689, 0.9617], ["O", 0.6344, 0.3087, 0.6262], ["O", 0.602, 0.1155, 0.8138], ["O", 0.1657, 0.0116, 0.8776], ["O", 0.8365, 0.1877, 0.6236], ["Nb", 0.1288, 0.6963, 0.9334], ["O", 0.4406, 0.7619, 0.9046], ["N", 0.3725, 0.5052, 0.9128], ["O", 0.6798, 0.5041, 0.9035], ["O", 0.4664, 0.3287, 0.8071], ["O", 0.8722, 0.0421, 0.7191], ["N", 0.9725, 0.8877, 0.9108], ["O", 0.1727, 0.7084, 0.8839], ["O", 0.161, 0.2473, 0.6898], ["O", 0.2174, 0.3627, 0.6301], ["O", 0.249, 0.0371, 0.6808], ["Nb", 0.4878, 0.6624, 0.9403], ["O", 0.0976, 0.8146, 0.841], ["Nb", 0.2839, 0.4252, 0.6654], ["O", 0.5915, 0.7401, 0.8593], ["N", 0.6916, 0.0422, 0.6716], ["Nb", 0.3157, 0.9322, 0.6563], ["O", 0.4992, 0.5359, 0.9633], ["O", 0.7827, 0.1634, 0.961], ["N", 0.2249, 0.0414, 0.79], ["O", 0.0604, 0.426, 0.8194], ["O", 0.7341, 0.5317, 0.7694], ["Nb", 0.5444, 0.8257, 0.6569], ["Nb", 0.8101, 0.5162, 0.9376], ["O", 0.425, 0.6093, 0.6608], ["Nb", 0.1309, 0.5351, 0.7853], ["N", 0.1537, 0.1893, 0.9139], ["Nb", 0.1212, 0.8484, 0.8033], ["O", 0.1808, 0.2713, 0.8015], ["O", 0.8605, 0.6875, 0.6277], ["O", 0.8453, 0.4304, 0.8599], ["N", 0.9641, 0.57, 0.7064], ["O", 0.5999, 0.0263, 0.9117], ["N", 0.1131, 0.7544, 0.6685], ["N", 0.81, 0.6693, 0.959], ["O", 0.51, 0.1454, 0.6599], ["Nb", 0.2705, 0.0871, 0.9227], ["O", 0.9892, 0.505, 0.6311], ["Nb", 0.0577, 0.8086, 0.8817], ["Nb", 0.8366, 0.8392, 0.9397], ["O", 0.9655, 0.5217, 0.9599], ["O", 0.3169, 0.8671, 0.81], ["O", 0.6532, 0.829, 0.628]]}, "structure_after_r2scan": {"lattice_angstrom": [[9.567, 5.524, 0.0], [-9.567, 5.524, 0.0], [0.0, 0.0, 47.622]], "sites_fractional": [["Ga", 0.0006, 0.4985, 0.5919], ["Ga", 0.1709, 0.8388, 0.5869], ["Ga", 0.0032, 0.0004, 0.5896], ["Ga", 0.1758, 0.3382, 0.5907], ["Ga", 0.3392, 0.6767, 0.5917], ["Ga", 0.3408, 0.1701, 0.5887], ["Ga", 0.5054, 0.503, 0.5951], ["Ga", 0.6698, 0.8319, 0.5882], ["Ga", 0.5014, 0.9941, 0.5882], ["Ga", 0.6643, 0.3322, 0.5873], ["Ga", 0.8358, 0.666, 0.5881], ["Ga", 0.838, 0.1679, 0.5857], ["N", 0.167, 0.6672, 0.5775], ["N", 0.3394, 0.0023, 0.5749], ["N", 0.1708, 0.1683, 0.5772], ["N", 0.3367, 0.5082, 0.5778], ["N", 0.5044, 0.8324, 0.5746], ["N", 0.5021, 0.336, 0.5749], ["N", 0.6721, 0.6681, 0.5758], ["N", 0.8374, 0.9995, 0.5757], ["N", 0.6662, 0.1641, 0.5752], ["N", 0.8354, 0.4975, 0.5765], ["N", 0.0024, 0.8345, 0.575], ["N", 0.0082, 0.3376, 0.5764], ["Ga", 0.167, 0.6658, 0.5355], ["Ga", 0.3346, 0.001, 0.5342], ["Ga", 0.1673, 0.1673, 0.5353], ["Ga", 0.3348, 0.502, 0.5362], ["Ga", 0.5, 0.8325, 0.5342], ["Ga", 0.5, 0.3348, 0.5347], ["Ga", 0.6662, 0.6656, 0.5351], ["Ga", 0.8336, 0.9988, 0.5345], ["Ga", 0.6655, 0.166, 0.5342], ["Ga", 0.8341, 0.4998, 0.5349], ["Ga", 0.9998, 0.8335, 0.5343], ["Ga", 0.003, 0.3356, 0.535], ["N", 0.0, 0.5, 0.5212], ["N", 0.1667, 0.8333, 0.5212], ["N", 0.0, 0.0, 0.5212], ["N", 0.1667, 0.3333, 0.5212], ["N", 0.3333, 0.6667, 0.5212], ["N", 0.3333, 0.1667, 0.5212], ["N", 0.5, 0.5, 0.5212], ["N", 0.6667, 0.8333, 0.5212], ["N", 0.5, 0.0, 0.5212], ["N", 0.6667, 0.3333, 0.5212], ["N", 0.8333, 0.6667, 0.5212], ["N", 0.8333, 0.1667, 0.5212], ["Ga", 0.0, 0.5, 0.4801], ["Ga", 0.1667, 0.8333, 0.4801], ["Ga", 0.0, 0.0, 0.4801], ["Ga", 0.1667, 0.3333, 0.4801], ["Ga", 0.3333, 0.6667, 0.4801], ["Ga", 0.3333, 0.1667, 0.4801], ["Ga", 0.5, 0.5, 0.4801], ["Ga", 0.6667, 0.8333, 0.4801], ["Ga", 0.5, 0.0, 0.4801], ["Ga", 0.6667, 0.3333, 0.4801], ["Ga", 0.8333, 0.6667, 0.4801], ["Ga", 0.8333, 0.1667, 0.4801], ["N", 0.1667, 0.6667, 0.4667], ["N", 0.3333, 1.0, 0.4667], ["N", 0.1667, 0.1667, 0.4667], ["N", 0.3333, 0.5, 0.4667], ["N", 0.5, 0.8333, 0.4667], ["N", 0.5, 0.3333, 0.4667], ["N", 0.6667, 0.6667, 0.4667], ["N", 0.8333, 1.0, 0.4667], ["N", 0.6667, 0.1667, 0.4667], ["N", 0.8333, 0.5, 0.4667], ["N", 0.0, 0.8333, 0.4667], ["N", 1.0, 0.3333, 0.4667], ["Ga", 0.1667, 0.6667, 0.4256], ["Ga", 0.3333, 1.0, 0.4256], ["Ga", 0.1667, 0.1667, 0.4256], ["Ga", 0.3333, 0.5, 0.4256], ["Ga", 0.5, 0.8333, 0.4256], ["Ga", 0.5, 0.3333, 0.4256], ["Ga", 0.6667, 0.6667, 0.4256], ["Ga", 0.8333, 1.0, 0.4256], ["Ga", 0.6667, 0.1667, 0.4256], ["Ga", 0.8333, 0.5, 0.4256], ["Ga", 0.0, 0.8333, 0.4256], ["Ga", 1.0, 0.3333, 0.4256], ["N", 0.0, 0.5, 0.4121], ["N", 0.1667, 0.8333, 0.4121], ["N", 0.0, 0.0, 0.4121], ["N", 0.1667, 0.3333, 0.4121], ["N", 0.3333, 0.6667, 0.4121], ["N", 0.3333, 0.1667, 0.4121], ["N", 0.5, 0.5, 0.4121], ["N", 0.6667, 0.8333, 0.4121], ["N", 0.5, 0.0, 0.4121], ["N", 0.6667, 0.3333, 0.4121], ["N", 0.8333, 0.6667, 0.4121], ["N", 0.8333, 0.1667, 0.4121], ["Ga", 0.0, 0.5, 0.371], ["Ga", 0.1667, 0.8333, 0.371], ["Ga", 0.0, 0.0, 0.371], ["Ga", 0.1667, 0.3333, 0.371], ["Ga", 0.3333, 0.6667, 0.371], ["Ga", 0.3333, 0.1667, 0.371], ["Ga", 0.5, 0.5, 0.371], ["Ga", 0.6667, 0.8333, 0.371], ["Ga", 0.5, 0.0, 0.371], ["Ga", 0.6667, 0.3333, 0.371], ["Ga", 0.8333, 0.6667, 0.371], ["Ga", 0.8333, 0.1667, 0.371], ["N", 0.1667, 0.6667, 0.3576], ["N", 0.3333, 1.0, 0.3576], ["N", 0.1667, 0.1667, 0.3576], ["N", 0.3333, 0.5, 0.3576], ["N", 0.5, 0.8333, 0.3576], ["N", 0.5, 0.3333, 0.3576], ["N", 0.6667, 0.6667, 0.3576], ["N", 0.8333, 1.0, 0.3576], ["N", 0.6667, 0.1667, 0.3576], ["N", 0.8333, 0.5, 0.3576], ["N", 0.0, 0.8333, 0.3576], ["N", 1.0, 0.3333, 0.3576], ["H", 0.3333, 1.0, 0.3362], ["H", 0.1667, 0.1667, 0.3362], ["H", 0.3333, 0.5, 0.3362], ["H", 0.5, 0.8333, 0.3362], ["H", 0.6667, 0.6667, 0.3362], ["H", 0.6667, 0.1667, 0.3362], ["H", 0.8333, 0.5, 0.3362], ["H", 0.0, 0.8333, 0.3362], ["H", 1.0, 0.3333, 0.3362], ["Ga", 0.9957, 0.5005, 0.9996], ["Ga", 0.1632, 0.8293, 0.0025], ["Ga", 0.9951, 0.9996, 0.0013], ["Ga", 0.1663, 0.3344, 0.9994], ["Ga", 0.3327, 0.6671, 0.9997], ["Ga", 0.3243, 0.1573, 0.9984], ["Ga", 0.4984, 0.4999, 0.0016], ["Ga", 0.6649, 0.8337, 0.9991], ["Ga", 0.4968, 0.0016, 0.0011], ["Ga", 0.6644, 0.3328, 0.9999], ["Ga", 0.83, 0.6678, 0.998], ["Ga", 0.8274, 0.1652, 0.9996], ["N", 0.1651, 0.6608, 0.0142], ["N", 0.3292, 0.9975, 0.0143], ["N", 0.1636, 0.1664, 0.0129], ["N", 0.3313, 0.5003, 0.0137], ["N", 0.4987, 0.8343, 0.0129], ["N", 0.4932, 0.3278, 0.0118], ["N", 0.6662, 0.6681, 0.0136], ["N", 0.8278, 0.0004, 0.0137], ["N", 0.6646, 0.1685, 0.0143], ["N", 0.83, 0.5018, 0.0132], ["N", 0.9958, 0.8322, 0.0135], ["N", 0.9971, 0.3325, 0.0119], ["Ga", 0.1667, 0.6652, 0.0548], ["Ga", 0.3332, 0.0002, 0.0548], ["Ga", 0.1667, 0.1669, 0.0541], ["Ga", 0.3327, 0.5003, 0.0545], ["Ga", 0.5001, 0.8334, 0.0542], ["Ga", 0.4989, 0.3319, 0.0539], ["Ga", 0.6677, 0.6676, 0.0543], ["Ga", 0.8319, 0.0, 0.0545], ["Ga", 0.6668, 0.1672, 0.0547], ["Ga", 0.833, 0.5008, 0.0541], ["Ga", 0.9986, 0.8326, 0.0545], ["Ga", 0.9996, 0.3333, 0.0538], ["N", 0.0, 0.5, 0.068], ["N", 0.1667, 0.8333, 0.068], ["N", 0.0, 0.0, 0.068], ["N", 0.1667, 0.3333, 0.068], ["N", 0.3333, 0.6667, 0.068], ["N", 0.3333, 0.1667, 0.068], ["N", 0.5, 0.5, 0.068], ["N", 0.6667, 0.8333, 0.068], ["N", 0.5, 0.0, 0.068], ["N", 0.6667, 0.3333, 0.068], ["N", 0.8333, 0.6667, 0.068], ["N", 0.8333, 0.1667, 0.068], ["Ga", 0.0, 0.5, 0.1091], ["Ga", 0.1667, 0.8333, 0.1091], ["Ga", 0.0, 0.0, 0.1091], ["Ga", 0.1667, 0.3333, 0.1091], ["Ga", 0.3333, 0.6667, 0.1091], ["Ga", 0.3333, 0.1667, 0.1091], ["Ga", 0.5, 0.5, 0.1091], ["Ga", 0.6667, 0.8333, 0.1091], ["Ga", 0.5, 0.0, 0.1091], ["Ga", 0.6667, 0.3333, 0.1091], ["Ga", 0.8333, 0.6667, 0.1091], ["Ga", 0.8333, 0.1667, 0.1091], ["N", 0.1667, 0.6667, 0.1225], ["N", 0.3333, 1.0, 0.1225], ["N", 0.1667, 0.1667, 0.1225], ["N", 0.3333, 0.5, 0.1225], ["N", 0.5, 0.8333, 0.1225], ["N", 0.5, 0.3333, 0.1225], ["N", 0.6667, 0.6667, 0.1225], ["N", 0.8333, 1.0, 0.1225], ["N", 0.6667, 0.1667, 0.1225], ["N", 0.8333, 0.5, 0.1225], ["N", 0.0, 0.8333, 0.1225], ["N", 1.0, 0.3333, 0.1225], ["Ga", 0.1667, 0.6667, 0.1636], ["Ga", 0.3333, 1.0, 0.1636], ["Ga", 0.1667, 0.1667, 0.1636], ["Ga", 0.3333, 0.5, 0.1636], ["Ga", 0.5, 0.8333, 0.1636], ["Ga", 0.5, 0.3333, 0.1636], ["Ga", 0.6667, 0.6667, 0.1636], ["Ga", 0.8333, 1.0, 0.1636], ["Ga", 0.6667, 0.1667, 0.1636], ["Ga", 0.8333, 0.5, 0.1636], ["Ga", 0.0, 0.8333, 0.1636], ["Ga", 1.0, 0.3333, 0.1636], ["N", 0.0, 0.5, 0.1771], ["N", 0.1667, 0.8333, 0.1771], ["N", 0.0, 0.0, 0.1771], ["N", 0.1667, 0.3333, 0.1771], ["N", 0.3333, 0.6667, 0.1771], ["N", 0.3333, 0.1667, 0.1771], ["N", 0.5, 0.5, 0.1771], ["N", 0.6667, 0.8333, 0.1771], ["N", 0.5, 0.0, 0.1771], ["N", 0.6667, 0.3333, 0.1771], ["N", 0.8333, 0.6667, 0.1771], ["N", 0.8333, 0.1667, 0.1771], ["Ga", 0.0, 0.5, 0.2182], ["Ga", 0.1667, 0.8333, 0.2182], ["Ga", 0.0, 0.0, 0.2182], ["Ga", 0.1667, 0.3333, 0.2182], ["Ga", 0.3333, 0.6667, 0.2182], ["Ga", 0.3333, 0.1667, 0.2182], ["Ga", 0.5, 0.5, 0.2182], ["Ga", 0.6667, 0.8333, 0.2182], ["Ga", 0.5, 0.0, 0.2182], ["Ga", 0.6667, 0.3333, 0.2182], ["Ga", 0.8333, 0.6667, 0.2182], ["Ga", 0.8333, 0.1667, 0.2182], ["N", 0.1667, 0.6667, 0.2316], ["N", 0.3333, 1.0, 0.2316], ["N", 0.1667, 0.1667, 0.2316], ["N", 0.3333, 0.5, 0.2316], ["N", 0.5, 0.8333, 0.2316], ["N", 0.5, 0.3333, 0.2316], ["N", 0.6667, 0.6667, 0.2316], ["N", 0.8333, 1.0, 0.2316], ["N", 0.6667, 0.1667, 0.2316], ["N", 0.8333, 0.5, 0.2316], ["N", 0.0, 0.8333, 0.2316], ["N", 1.0, 0.3333, 0.2316], ["H", 0.3333, 1.0, 0.253], ["H", 0.1667, 0.1667, 0.253], ["H", 0.3333, 0.5, 0.253], ["H", 0.5, 0.8333, 0.253], ["H", 0.6667, 0.6667, 0.253], ["H", 0.6667, 0.1667, 0.253], ["H", 0.8333, 0.5, 0.253], ["H", 0.0, 0.8333, 0.253], ["H", 1.0, 0.3333, 0.253], ["Nb", 0.9992, 0.8266, 0.6472], ["O", 0.2467, 0.864, 0.9165], ["O", 0.1574, 0.517, 0.9191], ["O", 0.2171, 0.8141, 0.7265], ["Nb", 0.2923, 0.6026, 0.8835], ["O", 0.1149, 0.6566, 0.7844], ["O", 0.5817, 0.8006, 0.8045], ["Nb", 0.4785, 0.6222, 0.8213], ["Nb", 0.0387, 0.7329, 0.709], ["O", 0.624, 0.1737, 0.8594], ["O", 0.2797, 0.0999, 0.9611], ["O", 0.4203, 0.346, 0.6818], ["O", 0.183, 0.8823, 0.6253], ["O", 0.3787, 0.1725, 0.6268], ["O", 0.1528, 0.7878, 0.9657], ["O", 0.7725, 0.3124, 0.9129], ["Nb", 0.7836, 0.8151, 0.7159], ["O", 0.2967, 0.2366, 0.7433], ["O", 0.1761, 0.3949, 0.8761], ["O", 0.1861, 0.3448, 0.9609], ["O", 0.0644, 0.1341, 0.8524], ["O", 0.4168, 0.8679, 0.6855], ["O", 0.1678, 0.4754, 0.6791], ["N", 0.4628, 0.9208, 0.6284], ["O", 0.6461, 0.7674, 0.6879], ["O", 0.0886, 0.4087, 0.7561], ["Nb", 0.7925, 0.1231, 0.7036], ["O", 0.6369, 0.0819, 0.7223], ["Nb", 0.3232, 0.201, 0.7819], ["O", 0.3497, 0.6407, 0.846], ["N", 0.8821, 0.7345, 0.871], ["O", 0.3734, 0.4241, 0.8389], ["O", 0.6827, 0.3392, 0.9608], ["Nb", 0.7282, 0.1911, 0.6507], ["Nb", 0.5016, 0.9146, 0.7965], ["O", 0.948, 0.7712, 0.7949], ["Nb", 0.4159, 0.9486, 0.7245], ["O", 0.4658, 0.1574, 0.9165], ["Nb", 0.3004, 0.1907, 0.703], ["N", 0.9836, 0.6342, 0.9141], ["O", 0.9509, 0.9783, 0.9637], ["B", 0.6416, 0.0858, 0.8422], ["N", 0.3769, 0.7748, 0.6304], ["B", 0.5723, 0.4253, 0.8213], ["N", 0.9077, 0.7549, 0.7353], ["O", 0.5058, 0.0356, 0.9633], ["O", 0.3468, 0.5653, 0.7908], ["B", 0.5021, 0.2041, 0.6379], ["O", 0.6319, 0.4404, 0.8486], ["O", 0.6762, 0.7338, 0.7483], ["Nb", 0.1765, 0.3153, 0.838], ["Nb", 0.0319, 0.5199, 0.6701], ["Nb", 0.0435, 0.0436, 0.8889], ["N", 0.4644, 0.9033, 0.7588], ["Nb", 0.6514, 0.1527, 0.9395], ["O", 0.9996, 0.9735, 0.6284], ["Nb", 0.2083, 0.3665, 0.9224], ["O", 0.6632, 0.9844, 0.8544], ["O", 0.9255, 0.8137, 0.684], ["N", 0.8497, 0.9816, 0.9019], ["O", 0.6577, 0.8171, 0.9597], ["O", 0.6077, 0.557, 0.8095], ["Nb", 0.6989, 0.624, 0.8749], ["N", 0.8504, 0.2928, 0.6799], ["Nb", 0.6586, 0.8959, 0.889], ["Nb", 0.7258, 0.352, 0.8759], ["O", 0.4107, 0.1096, 0.7252], ["O", 0.6713, 0.7223, 0.9112], ["Nb", 0.7949, 0.6706, 0.769], ["O", 0.3516, 0.676, 0.9598], ["O", 0.6365, 0.2922, 0.6266], ["O", 0.6298, 0.091, 0.8138], ["O", 0.1964, 0.9971, 0.8787], ["O", 0.8368, 0.1781, 0.6236], ["Nb", 0.1449, 0.6782, 0.9358], ["O", 0.4583, 0.7541, 0.9025], ["N", 0.3877, 0.4993, 0.9126], ["O", 0.7016, 0.4919, 0.9029], ["O", 0.4932, 0.3065, 0.8062], ["O", 0.8666, 0.0089, 0.7198], ["N", 0.0209, 0.8873, 0.9154], ["O", 0.1864, 0.6875, 0.8786], ["O", 0.1644, 0.2277, 0.6904], ["O", 0.2111, 0.3435, 0.6299], ["O", 0.2459, 0.0173, 0.68], ["Nb", 0.496, 0.6561, 0.9406], ["O", 0.1065, 0.8062, 0.8411], ["Nb", 0.2897, 0.4092, 0.6643], ["O", 0.6087, 0.717, 0.858], ["N", 0.698, 0.0235, 0.6712], ["Nb", 0.3174, 0.9145, 0.6564], ["O", 0.5026, 0.5274, 0.9633], ["O", 0.7932, 0.1592, 0.9611], ["N", 0.245, 0.0121, 0.7878], ["O", 0.0785, 0.3885, 0.8189], ["O", 0.7468, 0.4979, 0.7657], ["Nb", 0.547, 0.8113, 0.6571], ["Nb", 0.8239, 0.5136, 0.938], ["O", 0.4229, 0.5931, 0.6596], ["Nb", 0.1521, 0.5072, 0.7859], ["N", 0.1829, 0.1799, 0.9121], ["Nb", 0.1378, 0.8237, 0.8033], ["O", 0.2048, 0.2411, 0.8018], ["O", 0.8684, 0.6798, 0.6273], ["O", 0.8857, 0.4347, 0.8604], ["N", 0.9601, 0.5449, 0.7055], ["O", 0.6302, 0.0192, 0.9113], ["N", 0.1146, 0.734, 0.6684], ["N", 0.8214, 0.6651, 0.957], ["O", 0.5116, 0.1296, 0.6602], ["Nb", 0.2818, 0.06, 0.9234], ["O", 0.9879, 0.4877, 0.6309], ["Nb", 0.085, 0.7922, 0.8823], ["Nb", 0.8581, 0.8506, 0.9362], ["O", 0.9814, 0.5134, 0.9605], ["O", 0.3343, 0.8436, 0.8135], ["O", 0.6525, 0.8189, 0.6273]]}, "definitions": "The barrier for holes is the channel's valence edge less the insulator's, and that for electrons is the insulator's conduction edge less the channel's. By our own rule, the glass's valence edge passes over one filled level for every 20 anions, which in oxides usually puts it 0.2 to 0.7 eV under the highest, and with nitrogen can put it further. Its conduction edge passes over up to as many empty levels that are spread over fewer than ten atoms.", "run_times": ["r²SCAN and HSE06 on the channel's crystal (4 atoms): 11 s on 16 vCPUs (Intel Xeon).", "melt, quench and vibrations of the glass with PET-MAD, 6 runs (102 atoms): 1,749 to 2,222 s each on 4 vCPUs (AMD EPYC).", "r²SCAN relaxation of the glass in the DFT code, 6 runs (102 atoms): 201 to 1,009 s each on 16 vCPUs (Intel Xeon).", "levels of the glass in the DFT code, once with HSE06 and twice with dielectric-dependent PBE0, 6 runs (102 atoms): 433 to 757 s each on 16 vCPUs (Intel Xeon).", "melt and quench of the insulator on the channel with PET-MAD, 10 runs (285 atoms): 523 to 1,616 s each on 16 vCPUs (AMD EPYC, Intel Xeon).", "r²SCAN relaxation of the stack in the DFT code, 10 runs (375 atoms): 685 to 2,504 s each on 16 vCPUs (Intel Xeon)."]}